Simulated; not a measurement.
{"material": "amorphous Ge₃₀Sb₂₁Se₂₆S₂₃", "nominal_atomic_percent": {"Ge": 30.0, "S": 23.0, "Sb": 21.0, "Se": 26.0}, "how_its_cells_were_made": "A learned potential (a NEP) cooled 6 melts of about 100 atoms (starting temperature 1200 K) at 0.7 K/ps, under 0.3 GPa, and another, PET-MAD, annealed them. VASP, in r²SCAN+rVV10 without spin, then relaxed each glass's atoms and volume at 0 K. The melts were cooled under a load, which was chosen to bring six trial glasses near their measured densities. So fast a quench leaves more disorder than a real glass has, and the composition may really crystallise or unmix.", "cell": "Number 5 of 6. One cell's values scatter about the glass's.", "atoms_in_the_cell": {"Ge": 29, "S": 22, "Sb": 20, "Se": 25}, "structure": {"method": "A learned potential's quench, last relaxed in r²SCAN+rVV10 by our DFT code.", "cubic_cell_side_angstrom": 13.794, "positions_angstrom": {"Ge": [[5.28, 13.21, 0.2], [12.08, 7.28, 2.65], [10.96, 5.27, 4.13], [13.54, 5.61, 1.53], [1.83, 8.77, 1.9], [4.75, 5.74, 5.48], [11.22, 6.84, 7.4], [3.73, 3.06, 4.14], [2.5, 0.71, 9.72], [5.46, 5.7, 0.73], [5.76, 7.77, 2.12], [13.28, 7.79, 4.99], [8.98, 4.33, 6.5], [5.65, 0.69, 3.69], [5.9, 11.08, 3.7], [10.25, 10.89, 9.76], [0.71, 0.21, 4.0], [3.94, 8.6, 12.88], [11.38, 0.71, 9.22], [6.76, 3.11, 6.44], [11.16, 3.19, 0.61], [12.03, 12.35, 6.56], [9.21, 8.69, 0.79], [9.56, 1.65, 3.69], [12.19, 9.83, 13.67], [6.39, 2.74, 12.63], [12.96, 10.25, 7.58], [4.52, 13.1, 7.07], [9.79, 7.53, 11.11]], "S": [[10.57, 3.13, 5.23], [5.98, 4.13, 4.36], [12.24, 0.54, 3.48], [9.55, 2.05, 8.82], [4.63, 13.34, 9.79], [1.12, 9.2, 7.34], [12.89, 3.42, 2.04], [11.54, 9.0, 6.25], [13.21, 12.1, 0.18], [12.67, 5.69, 5.84], [9.3, 6.33, 5.43], [4.41, 12.64, 4.65], [10.7, 7.04, 0.82], [0.54, 11.71, 4.02], [10.29, 10.58, 1.06], [13.28, 9.22, 1.95], [1.75, 8.54, 13.31], [2.86, 4.67, 5.73], [4.7, 6.54, 12.49], [1.39, 12.49, 9.42], [11.55, 4.27, 12.49], [9.86, 11.94, 11.68]], "Sb": [[1.55, 1.39, 6.42], [1.94, 12.36, 7.07], [1.65, 11.85, 12.8], [1.91, 4.52, 12.1], [3.37, 4.14, 1.46], [7.85, 4.88, 13.44], [0.16, 2.24, 12.44], [5.48, 8.04, 9.74], [10.31, 4.38, 8.88], [4.6, 8.19, 4.46], [3.0, 12.21, 1.58], [13.22, 6.39, 9.47], [6.26, 1.4, 9.53], [6.81, 11.83, 7.69], [7.03, 8.31, 6.15], [13.32, 6.12, 12.67], [1.34, 4.32, 9.16], [11.88, 13.41, 12.12], [1.4, 8.46, 9.73], [11.89, 11.95, 3.88]], "Se": [[9.07, 3.7, 1.75], [13.45, 2.34, 9.89], [9.99, 12.43, 7.93], [7.95, 8.42, 2.78], [7.58, 0.91, 11.74], [3.25, 6.86, 8.95], [4.98, 3.32, 10.74], [2.29, 0.62, 12.31], [7.94, 8.32, 12.65], [7.69, 1.09, 5.27], [8.42, 5.59, 10.21], [7.77, 11.16, 5.4], [10.43, 0.96, 0.05], [4.28, 9.99, 11.02], [12.49, 10.19, 9.92], [1.92, 0.76, 2.03], [8.88, 9.07, 9.25], [5.2, 1.93, 0.76], [5.2, 9.7, 7.65], [6.91, 12.88, 2.17], [6.15, 6.04, 7.42], [5.16, 9.68, 0.77], [1.83, 6.21, 2.58], [12.46, 0.84, 6.94], [4.3, 1.66, 6.73]]}}, "density": {"method": "The volume that VASP's r²SCAN+rVV10 gave after the learned potential's quench.", "known_error": "It was about 4% under the measured density in 32 chalcogenide glasses and films.", "g_per_cm3": 4.57}, "thermal_conductivity": {"method": "Calculated by the harmonic theory of Allen and Feldman, in r²SCAN+rVV10 without spin, by our plane-wave PAW DFT code. That relaxed the cell's atoms again at its volume, to 0.003 eV/Å, and found its force constants by perturbation theory, at 300 eV and Γ. They were interpolated to 4×4×4 wavevectors, with the long-ranged forces of the Born charges. A mode's diffusivity sums its couplings to the others by the heat flux, and we gave that sum's delta function a Gaussian's standard deviation of 0.46 meV, which is four spacings of the lower half of the modes. The modes have Bose–Einstein statistics, and the structure is frozen at every temperature. Anharmonicity, the long free paths of sound waves, any electrons' heat and a film's interfaces are left out.", "known_error": "It usually reads low, and it failed its check on changes. For about 35 chalcogenide glasses and films at room temperature, it gave a median of about 0.75 of the measured value, and 0.6 to 1.15 for eight in ten. Most bulk selenides read about 0.7, as did Ge₂Sb₂Te₅, the best-measured film, while one laboratory's films and two Te-rich glasses mostly read high. It followed the changes among bulk Ge–Ga–Se glasses, but among like tellurides it did worse than assuming none. Other temperatures are unchecked, and many such glasses soften or crystallise below 600 K.", "at_300_k_w_per_m_k": 0.185, "along_x_y_and_z_at_300_k_w_per_m_k": [0.17, 0.185, 0.201], "by_temperature_w_per_m_k": {"100 K": 0.164, "150 K": 0.176, "200 K": 0.181, "250 K": 0.184, "300 K": 0.185, "400 K": 0.187, "500 K": 0.188, "600 K": 0.188}}, "dielectric_response": {"method": "Perturbation theory in r²SCAN+rVV10 by our DFT code, on one shifted k-point, with the ions' part from the harmonic modes at Γ. One soft mode can dominate that part in a cell.", "known_error": "These weren't checked against measurements, and defect levels in a quenched cell's gap can inflate them. In 99 chalcogenide cells the electronic constant was a median 6% above that of a method in VASP, and the static one 9%. In this cell, the program warned that the k-points may be too few for this response.", "electronic_dielectric_constant": 12.5, "static_dielectric_constant": 29.3, "mean_born_charges_e": {"Ge": 2.24, "S": -2.25, "Sb": 1.72, "Se": -2.0}}, "run_times": ["r²SCAN+rVV10 relaxation, perturbation theory with a field and Allen–Feldman sums in our DFT code (96 atoms): 777 s on 16 vCPUs (AMD EPYC)."]}